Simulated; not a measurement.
{"formula": "Ti8Mo2Rh", "space_group": "C2/m", "property": "plasma frequency and Fermi velocity", "method": {"name": "r²SCAN", "program": "The DFT code and BoltzTraP2 26.3.1", "known_error": "In our tests on 28 metals, its plasma frequencies missed the measured ones by 13% in the median and were mostly too high, most of all in the magnets Fe and FeSn, at 1.7 and 2.6 times the measured."}, "notes": ["BoltzTraP2 interpolated the bands from 2448 irreducible k-points. The sums over the Fermi surface are at 300 K, without spin–orbit coupling. The plasma frequency is Drude's, unscreened. All electrons are taken to have one mean free path λ, which isn't calculated. Correlations that make electrons heavier are left out."], "structure": {"cell": {"a": 14.913, "b": 4.569, "c": 5.222, "beta": 91.89}, "sites": [["Ti", "4i", 0.0862, 0, 0.4312], ["Ti", "4i", 0.1793, 0, 0.9288], ["Ti", "4i", 0.3576, 0, 0.7689], ["Ti", "4i", 0.4533, 0, 0.2663], ["Mo", "4i", 0.2703, 0, 0.3511], ["Rh", "2a", 0, 0, 0]], "relaxed_in": "r²SCAN", "starting_structure": "a calculated one from the Alexandria database"}, "values": {"plasma_frequency_eV": 2.97, "rms_fermi_velocity_1e5_m_per_s": 2.36, "resistivity_times_mean_free_path_1e-16_ohm_m2": 14.7, "lowest_plasma_frequency_eV": 2.69, "highest_plasma_frequency_eV": 3.11, "resistivity_times_mean_free_path_along_best_axis_1e-16_ohm_m2": 13.1, "resistivity_times_mean_free_path_along_worst_axis_1e-16_ohm_m2": 17.4}, "ground_state": {"method": "r²SCAN", "program": "dft", "energy_above_hull_meV_per_atom": 31, "magnetic_order": "none"}, "notes_on_the_results": {"notes": ["The plasma frequency is 3.11 eV along b, 3.09 at 6° from a and 2.69 at 6° from the normal to the ab plane, with a root mean square of 2.97. On their own k-mesh, these sums have 0.98 states per eV and atom at the Fermi level.", "The resistivity times λ is 13.1 × 10⁻¹⁶ Ω m² along b, 14.2 at 4° from a and 17.4 at 4° from the normal to the ab plane, with a harmonic mean of 14.7."]}, "run_times": {"this_property": ["r²SCAN single point with band energies, 8 runs (11 atoms, 240 k-points): from 12 s (bands at 116 k-points) to 40 s (bands at 1,224 k-points) on 16 vCPUs (AMD EPYC), summing to 3.5 min.", "BoltzTraP2, band interpolation and Boltzmann transport, 4 runs (11 atoms, 9 bands): from 5 s (116 irreducible k-points) to 35 s (2,448 irreducible k-points) on 4 vCPUs (AMD EPYC), summing to 52 s.", "Together these used 60 vCPU-minutes."]}}